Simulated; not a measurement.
{"formula": "V2CrIr5", "space_group": "Pbam", "property": "altermagnetism and spin splitting", "method": {"name": "r²SCAN", "program": "dft", "known_error": "Its classing of a given order agreed with a second analysis for all 137 antiferromagnets in our tests, so it is as sure as the calculated order and structure."}, "notes": ["In the calculated order, spins are opposed in all of the Cr–Cr pairs at 3.84 Å and in none at 5.36 Å. The real crystal's pattern can be another.", "The values leave out spin–orbit coupling.", "The remaining notes are on the crystal's structure and ground state.", "r²SCAN puts the magnetic metals Cr, Fe and Co too low in energy beside many of their compounds, so one that has been made can seem unstable, most of all where that element is among its competing phases.", "r²SCAN can give a metal moments that are too large, or that the real one lacks, and can choose the wrong order."], "structure": {"cell": {"a": 5.361, "b": 10.708, "c": 3.837}, "sites": [["V", "4g", 0.228, 0.3701, 0], ["Cr", "2b", 0, 0, 0.5], ["Ir", "2d", 0, 0.5, 0.5], ["Ir", "4g", 0.2379, 0.1221, 0], ["Ir", "4h", 0.0117, 0.7498, 0.5]], "relaxed_in": "r²SCAN", "starting_structure": "a calculated one from the Alexandria database"}, "values": {"is_altermagnet": false, "largest_spin_moment_within_a_sphere_μB": 2.63, "best_other_order_less_best_altermagnet_meV_per_magnetic_atom": -50}, "ground_state": {"method": "r²SCAN", "program": "dft", "energy_above_hull_meV_per_atom": 19, "magnetic_order": "antiferromagnetic"}, "notes_on_the_results": {"notes": ["It isn't an altermagnet, since a translation takes one spin's atoms to the other's, which makes the two spins' bands the same at every k-point. Of the orders that were searched, the best altermagnet lies 50 meV per Cr higher. That compares the best order of each sort on the structure and k-points of the search's rougher runs, and so leaves out what each gains by relaxing."]}}